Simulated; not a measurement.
{"formula": "Rb2ZrH6", "space_group": "Ama2", "property": "relaxed structure and formation energy", "method": {"name": "r²SCAN", "program": "dft", "known_error": "On compounds other than oxides and halides in our tests, it missed measured formation enthalpies by 0.06 eV per atom and volumes by 1.6% on average. Its competing phases and elements may have used any of our builds. Put on one zero, their energies agreed within 0.13 meV per atom in nine of ten, but about one magnetic run in fifty ended in another state."}, "notes": ["The hull is built from a list of measured and predicted phases of these elements, in the same method. Most of those were relaxed by a learned potential and then loosely by DFT, which in a few left the potential's cell as it was.", "In our tests the cohesive energies of 22 transition metals missed by 0.4 eV per atom on average, and a compound carries its elements' errors in proportion.", "The formation energy leaves out zero-point energy, which matters with so much hydrogen.", "A label such as H1 counts that element's sites, in the structure's order.", "The formation energy is relative to bcc Rb, ω-Zr (lower in r²SCAN than its usual form) and H₂ molecules.", "The gap in r²SCAN is typically 20 to 30% too narrow, by our tests."], "structure": {"cell": {"a": 6.529, "b": 11.951, "c": 6.735}, "sites": [["Rb", "8c", 0.0022, 0.1632, 0], ["Zr", "4b", 0.25, 0.4635, 0.0301], ["H", "4a", 0, 0, 0.3238], ["H", "4b", 0.25, 0.3239, 0.1751], ["H", "4b", 0.25, 0.3357, 0.8409], ["H", "4b", 0.25, 0.4879, 0.3187], ["H", "8c", 0.0498, 0.0899, 0.5904]], "relaxed_in": "r²SCAN", "before_relaxation": {"source": "a guess, made by putting other elements into another crystal's structure, and relaxing or resizing it with learned potentials", "space_group": "Cc", "cell": {"a": 6.832, "b": 11.974, "c": 6.331, "beta": 99.44}, "sites": [["Rb", "4a", 0, 0.1381, 0], ["Rb", "4a", 0.064, 0.1862, 0.5195], ["Zr", "4a", 0.0034, 0.463, 0.822], ["H", "4a", 0.1883, 0.3354, 0.833], ["H", "4a", 0.2135, 0.4896, 0.115], ["H", "4a", 0.2153, 0.0122, 0.2854], ["H", "4a", 0.3573, 0.1757, 0.2822], ["H", "4a", 0.4422, 0.0942, 0.6156], ["H", "4a", 0.4426, 0.0887, 0.0091]]}}, "values": {"formation_energy_eV_per_atom": -0.384, "energy_above_hull_meV_per_atom": 0, "cohesive_energy_eV_per_atom": 2.74, "band_gap_eV": 3.42, "gap_is_direct": true, "least_direct_gap_eV": 3.42, "density_g_per_cm3": 3.39, "volume_Å3_per_atom": 14.6, "magnetic_order": "none", "dimensions_of_bonding": 3, "is_polar": true, "nearest_neighbours_Å": {"Zr–H": 1.93, "H–H": 2.12, "Rb–H": 2.73}, "neighbours": {"Rb": "9 H at 2.73 to 3.03 Å", "Zr": "9 H at 1.93 to 2.19 Å", "H1": "2 H at 2.12 Å, 2 Zr at 2.19 Å and 2 Rb at 2.93 Å", "H2, H3 and H4": "1 Zr at 1.93 to 1.99 Å and 4 Rb at 2.73 to 2.92 Å", "H5": "2 Zr at 2.04 and 2.10 Å (110° apart) and 2 Rb at 2.91 and 3.03 Å"}, "shortest_distances_of_other_pairs_Å": {"Rb–Rb": 3.24, "Zr–Zr": 3.38, "Rb–Zr": 3.88}, "lowest_mixture_of_other_formulas": [{"formula": "RbH", "space_group": "Fm-3m", "share_of_atoms": 0.444, "formation_energy_eV_per_atom": -0.257, "structure_is_from": "the Materials Project"}, {"formula": "ZrH2", "space_group": "I4/mmm", "share_of_atoms": 0.333, "formation_energy_eV_per_atom": -0.633, "structure_is_from": "the Materials Project"}, {"formula": "H2", "share_of_atoms": 0.222}], "energy_above_that_mixture_meV_per_atom": -59}, "notes_on_the_results": {"notes": ["DFT reaches this structure both by itself and after a learned potential has taken the relaxation's first steps. No distortion of lower symmetry was looked for, except any that an order of spins or orbitals brings, so the crystal may be unstable against one.", "The crystal's relaxation began in space group Cc with 18 atoms in the primitive cell, and ended within 0.03 Å of the higher symmetry of space group Ama2.", "Through its 9 H, Zr shares faces with 2 Zr. That count leaves out Rb.", "No other structure of this formula was found to lie lower.", "No moments survive from a start with parallel spins.", "The band gap is direct, at the zone-boundary point k = (0, 1, 0). Here k is in the reciprocal axes of the conventional cell."]}, "run_times": {"relaxation_and_ground_state": ["The learned potential PET-MAD, first guess at the structure, which DFT may not use (18 atoms): 15 s on 4 vCPUs (AMD EPYC).", "r²SCAN single point, 2 runs (18 atoms, 36 k-points, spin-polarised): 22 s each on 4 vCPUs (Intel Xeon).", "r²SCAN relaxation, 4 runs (18 atoms): from 4 s (3×3×3 k-mesh, 2 steps) to 11 s (144 k-points, 2 steps) on 16 vCPUs (Intel Xeon), summing to 33 s.", "r²SCAN relaxation (18 atoms, 24 k-points, 6 steps): 21 s on 4 vCPUs (Intel Xeon).", "r²SCAN single point with band energies (18 atoms, 32 k-points, bands at 78 k-points): 16 s on 16 vCPUs (Intel Xeon).", "r²SCAN single point with band energies (18 atoms, 32 k-points, bands at 5 k-points): 8 s on 4 vCPUs (Intel Xeon).", "Together these used 19 vCPU-minutes."]}}